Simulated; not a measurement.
{"formula": "TaAuZn", "space_group": "P4/nmm", "property": "optical response and colour of a metal", "method": {"name": "r²SCAN", "program": "dft", "known_error": "In our tests on 21 metals, its reflectance near 633 nm missed the measured one by 4 percentage points in the median, but by 19 to 28 in copper, TiN and AuAl₂, and in an earlier test by 38 in VN."}, "notes": ["The spectrum is that of independent particles, without local fields or spin–orbit coupling. The free electrons' damping isn't calculated, but taken as 0.1 eV. The transitions between bands are smeared by 0.1 eV, and their lifetimes, which would smooth peaks and dips, are left out.", "A reflectance is a flat surface's at normal incidence, and the colour is that of its mirror reflection in daylight. They and ε are means over polarisations. The film is free-standing and has that mean ε, and the sunlight is AM1.5G. The sphere is far smaller than the wavelength, and a value for a range is a mean over photon energy.", "r²SCAN puts the filled d bands of Au too high, so any transitions from them begin too low, in a true metal by some tenths of an eV.", "The lowest plasmon is taken as the first energy at which ε₁ rises through zero with an ε₂ under 2, or under 5 if that zero is sharp. The strongest peak of energy loss can lie far higher. Over 8 eV ε₁ often grazes zero, so the plasmon can be many eV wide, and another zero could have counted. Its energy hasn't been tested against measurement."], "values": {"unscreened_plasma_energy_of_free_electrons_eV": 6.5, "least_unscreened_plasma_energy_over_polarisations_eV": 4.96, "polarisation_of_plasmon_and_onset": "across c", "lowest_plasmon_eV": 13.96, "interband_onset_eV": null, "reflectance_percent": {"450 nm": 56, "550 nm": 64, "633 nm": 62, "650 nm": 61}, "permittivity_at_633_nm": {"ε1": -11, "ε2": 24}, "interband_ε2": {"0.5 eV": 39, "0.75 eV": 34, "1 eV": 26, "1.25 eV": 21, "1.5 eV": 29, "2 eV": 23, "3 eV": 16, "5 eV": 8.7}, "plasmonic_quality_−ε1/ε2_at_633_nm": 0.47, "colour_CIELAB": {"L*": 83, "a*": -2, "b*": 6, "C*": 6}, "sunlight_absorbed_by_an_opaque_piece_percent": 34, "daylight_through_a_10_nm_film_percent": 20, "width_of_hyperbolic_range_eV": 0.0, "absorption_of_a_small_sphere_in_water_um2_per_um3": {"400 to 700 nm": 13, "700 to 1350 nm": 5.0}, "mean_interband_ε2_from_800_to_2500_nm": 29}, "structure": {"origin_choice": 2, "cell": {"a": 2.895, "c": 11.705}, "sites": [["Ta", "2c", 0.25, 0.25, 0.0948], ["Au", "2c", 0.25, 0.25, 0.7285], ["Zn", "2c", 0.25, 0.25, 0.4282]], "relaxed_in": "r²SCAN", "starting_structure": "a calculated one from the Alexandria database"}, "ground_state": {"method": "r²SCAN", "program": "dft", "energy_above_hull_meV_per_atom": 66, "magnetic_order": "none"}, "notes_on_the_results": {"notes": ["The free electrons' plasma energy is 6.50 eV (7.1 across c and 5.0 along c). The plasmon is given for light polarised across c, where the crystal conducts best. That polarisation's ε₁ first rises through zero at 1.73 eV, but with an ε₂ of 17 that is too damped to count as a plasmon. The lowest zero that is sharp, or has little loss, is the plasmon at 13.96 eV.", "Up to 8 eV, the mean ε₂ of the transitions between bands has a local peak of 42 at 1.7 eV. For light polarised across c, the ε₂ of the transitions between bands is already over 1 at 0.3 eV, the lowest energy that is looked at, so no onset is given. A clear window, in which it stays under 1 just above the plasmon, is looked for only where the plasmon lies under 5 eV.", "At 633 nm, by axis, ε is 4.2 + 21i across c and −42 + 31i along c. Depending on the polarisation, it reflects 51% across c and 85% along c, a contrast of 33 points by the unrounded values.", "The absorption of a small sphere of it in water has no strong, clear peak between 0.5 and 5 eV, but rises to 63 μm² per μm³ by 5 eV. The sphere's plasmon needs ε₁ near −3.5 and a small ε₂.", "From 0.87 eV to 1.69 eV, ε₁ is negative for one polarisation and positive for another, and that is the widest of several such stretches. But to count as hyperbolic it has to be larger in size than ε₂ in both, and no such range is 0.05 eV wide. Within that stretch it comes nearest at 1.28 eV, where ε is −18 + 14i across c and 24 + 42i along c."]}, "run_times": {"this_property": ["r²SCAN single point with independent-particle optics (6 atoms, 676 k-points, 338-point k-mesh for the optics, 86 bands, k·p interpolation between the k-points): 64 s on 4 vCPUs (AMD EPYC)."]}}